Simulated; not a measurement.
{"formula": "TiV2B2", "space_group": "P4/mbm", "property": "orbital make-up of the electronic states", "method": {"name": "r²SCAN, with Löwdin's projections of the states", "program": "our DFT code", "known_error": "In our tests on 61 crystals, our DFT code and VASP agreed within 0.05 eV on a centre and 1 point on a share nine times in ten, but another choice of orbitals often changes a share by 10 to 60% of itself, and typically moves a centre by 0.1 eV, or by 0.3 for an early metal's d and 0.7 for a metal's p."}, "notes": ["Our DFT code projects the states on free atoms' orbitals, made orthogonal by Löwdin's method, and our own script averages over energy, so counts and shares are approximate.", "A shell's centre is the mean energy of the middle 80% of its filled states, over all its element's atoms, and its marks are the means around their 10% and 90% points. Its count includes its share of the bonds, so a formally empty shell has one too.", "Energies are from the Fermi level, and states are counted down to −17 eV. A shell may have gaps between its marks, so its centre is a mean and needn't be a level. Weight in a distant band can pull a mark far out, and the centre too.", "Densities of states are of both spins, and are converged to about 5%, except beside narrow peaks and in dips. Those at the Fermi level are averaged over about 0.1 eV, so beside a steep edge they take in its tail.", "The rest of the states lies in shells that aren't named, such as most elements' outer s, or in no orbital, as between the atoms. Most metals' empty p shells aren't projected on, so their neighbours' counts and shares take in part of that weight."], "structure": {"cell": {"a": 5.846, "c": 3.023}, "sites": [["Ti", "2a", 0, 0, 0], ["V", "4h", 0.1768, 0.6768, 0.5], ["B", "4g", 0.3921, 0.8921, 0]], "relaxed_in": "r²SCAN", "starting_structure": "a calculated one from the Alexandria database"}, "values": {"filled_shells": {"Ti 3d": {"electrons_per_atom": 2.9, "centre_eV": -1.6, "lower_mark_eV": -4.6, "upper_mark_eV": -0.3}, "V 3d": {"electrons_per_atom": 3.9, "centre_eV": -1.74, "lower_mark_eV": -4.7, "upper_mark_eV": -0.3}, "B 2p": {"electrons_per_atom": 2.7, "centre_eV": -3.31, "lower_mark_eV": -6.7, "upper_mark_eV": -1.4}}, "states_at_the_fermi_level_per_eV_per_atom": 0.65, "mean_states_per_eV_per_atom_in_ranges_from_the_fermi_level": {"−1.5 to 0 eV": 0.84, "−0.3 to 0 eV": 0.81, "0 to 0.3 eV": 0.54, "0 to 1.5 eV": 0.38}, "shares_at_the_fermi_level_percent": {"V 3d": 63, "Ti 3d": 24, "B 2p": 7, "the rest": 6}, "states_at_the_fermi_level_per_eV_per_atom_of_its_element": {"Ti 3d": 0.77, "V 3d": 1.03, "B 2p": 0.12}}, "ground_state": {"method": "r²SCAN", "program": "our DFT code", "energy_above_hull_meV_per_atom": 92, "magnetic_order": "none"}, "notes_on_the_results": {"notes": ["Within 1.5 eV of the Fermi level the density of states, per eV and atom and averaged over about 0.1 eV, is highest (0.99) at −1.30 eV. Within 1.5 eV of the Fermi level it is lowest (0.27) at +1.05 eV."]}, "run_times": {"this_property": ["Our DFT code, r²SCAN single point with density of states (10 atoms, 432 k-points, 2,662-point k-mesh for the density of states): 7 s on 16 vCPUs (AMD EPYC)."]}}